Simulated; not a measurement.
{"formula": "LaFeRuGe2", "space_group": "I-4m2", "property": "altermagnetism and spin splitting", "method": {"name": "r²SCAN", "program": "dft", "known_error": "Its classing of a given order agreed with a second analysis for all 137 antiferromagnets in our tests, so it is as sure as the calculated order and structure."}, "notes": ["In the calculated order, spins are opposed in half of the Fe–Fe pairs at 4.10 Å and in all at 5.80 Å. The real crystal's pattern can be another.", "The remaining notes are on the crystal's structure and ground state.", "r²SCAN puts the magnetic metals Cr, Fe and Co too low in energy beside many of their compounds, so one that has been made can seem unstable, most of all where that element is among its competing phases.", "r²SCAN can give a metal moments that are too large, or that the real one lacks, and can choose the wrong order."], "caution": "The crystal's structure or ground state is in some doubt; see the notes after the results.", "structure": {"cell": {"a": 4.105, "c": 10.953}, "sites": [["La", "2a", 0, 0, 0], ["Fe", "2c", 0, 0.5, 0.25], ["Ru", "2d", 0, 0.5, 0.75], ["Ge", "4e", 0, 0, 0.3741]], "relaxed_in": "r²SCAN", "starting_structure": "a calculated one from the Alexandria database"}, "values": {"is_altermagnet": false, "largest_spin_moment_within_a_sphere_μB": 2.77}, "ground_state": {"method": "r²SCAN", "program": "dft", "energy_above_hull_meV_per_atom": 51, "magnetic_order": "antiferromagnetic"}, "notes_on_the_results": {"notes": ["It isn't an altermagnet, since a translation takes one spin's atoms to the other's, which makes the two spins' bands the same at every k-point. None of the orders that were searched is one.", "The remaining notes are on the crystal's structure and ground state.", "In its magnetic order, a distortion strains the crystal by up to 0.4%, which is averaged out in the structure that is given."]}}